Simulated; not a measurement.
{"formula": "Cu2ZnGeS4", "space_group": "I-42m", "property": "self-trapping of a carrier as a small polaron", "of": {"carrier": "hole"}, "method": {"name": "r²SCAN supercell at one k-point, searched from several distortions in PBEsol, with the carrier's self-interaction avoided by taking its energy from an orbital of the distorted, neutral cell and its forces from a run with a twentieth of it", "program": "VASP 6.6.1, with our DFT code for the permittivities", "known_error": "In 34 cases in oxides and halides, of which only three were free holes, it agreed with measurement on whether a carrier traps itself."}, "notes": ["A starting distortion around a single atom was calculated for Cu and S, and for no other element.", "The remaining notes are on the crystal's structure and ground state.", "r²SCAN puts Cu's and Ag's filled d levels too high, so such a compound's gap is typically 0.6 to 1.1 eV too narrow, and can close."], "caution": "Some of these results are doubtful; see the notes after them.", "values": {"trapping_energy_eV": 0.0}, "structure": {"cell": {"a": 5.28, "c": 10.626}, "sites": [["Cu", "4d", 0, 0.5, 0.25], ["Zn", "2a", 0, 0, 0], ["Ge", "2b", 0, 0, 0.5], ["S", "8i", 0.2422, 0.2422, 0.373]], "relaxed_in": "r²SCAN", "starting_structure": "a calculated one from the Materials Project"}, "ground_state": {"method": "r²SCAN", "program": "our DFT code", "energy_above_hull_meV_per_atom": 0, "magnetic_order": "none"}, "notes_on_the_results": {"notes": ["The supercell has 48 atoms, and its images lie 9.9 Å apart. In that cell, at one mean-value k-point, away from Γ, VASP relaxed five starting distortions with PBEsol, in which none bound the hole, and then the likeliest of them with r²SCAN. In r²SCAN, at that k-point, the undistorted cell's highest filled orbital is 67% on Cu and 31% on S, counting only what lies within spheres about the atoms.", "No self-trapped hole was found. From the likeliest starting structure it spread too far to count as localised in both functionals, even when the forces that it exerts on the atoms were artificially increased. So the trapping energy is given as 0. A large polaron, wider than the cell, isn't ruled out.", "Another form of this crystal is 5 meV per atom lower, so this one may be unstable to a distortion that this supercell can't hold."]}, "run_times": {"this_property": ["Our DFT code, r²SCAN single point (8 atoms, 75 k-points): 4 s on 4 vCPUs (AMD EPYC).", "Our DFT code, r²SCAN DFPT Γ-point phonons, permittivity and Born charges with their ground state (8 atoms, 245 k-points, 2,400-point non-uniform k-mesh for the field's response in a reduced basis): 9.8 min on 16 vCPUs (AMD EPYC).", "pydefect, finite-size charge corrections, 2 runs: 2 to 3 s each on 4 vCPUs (AMD EPYC)."]}}